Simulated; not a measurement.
{"formula": "Tl2NiCl8", "space_group": "C2/m", "property": "Bader charges", "method": {"name": "r²SCAN+U+rVV10 (U = 2.4 eV on Ni), with Bader's analysis of the density", "program": "our DFT code", "known_error": "In our tests on over 100 crystals, our DFT code's and VASP's mean charges of an element differed by 0.01 e in the median, and by about 0.3 e at most, in perchlorates, where our DFT code's match a calculation with all the electrons."}, "notes": ["Sites are numbered by element in the order of the structure's list, and are given only where an element's atoms differ by 0.05 e or more.", "A Bader charge is not an oxidation state: in a salt it's usually smaller, and in an alloy it also counts how the atoms share the space.", "Our own script averages the atoms' charges, and gives any maximum of the density on a bond between two like atoms of a non-metal or metalloid to those atoms.", "The values leave out spin–orbit coupling.", "The remaining notes are on the crystal's structure and ground state.", "In our tests on five chlorides and bromides, the gap in r²SCAN with a U was up to 1.5 eV too narrow.", "r²SCAN+U+rVV10 can choose the wrong magnetic order, or give one to a crystal that really has none."], "caution": "The crystal's structure or ground state is in some doubt; see the notes after the results.", "values": {"mean_charges_e": {"Tl": 1.38, "Ni": 1.17, "Cl": -0.49}, "charges_of_unlike_sites_e": {"Cl1": -0.54, "Cl2": -0.47, "Cl3": -0.48}, "mean_basin_volumes_Å3": {"Tl": 17.9, "Ni": 10.1, "Cl": 29.2}}, "structure": {"cell": {"a": 11.724, "b": 7.765, "c": 6.172, "beta": 90.45}, "sites": [["Tl", "4g", 0, 0.2603, 0], ["Ni", "2c", 0, 0, 0.5], ["Cl", "4i", 0.1248, 0, 0.195], ["Cl", "4i", 0.37, 0, 0.8359], ["Cl", "8j", 0.1168, 0.2217, 0.6666]], "relaxed_in": "r²SCAN+U+rVV10 (U = 2.4 eV on Ni)", "starting_structure": "a guess, made by putting other elements into another crystal's structure, and relaxing or resizing it with learned potentials"}, "ground_state": {"method": "r²SCAN+U+rVV10", "program": "our DFT code", "energy_above_hull_meV_per_atom": 15, "magnetic_order": "antiferromagnetic", "kind_of_order_is_decided_in_this_method": false}, "notes_on_the_results": {"notes": ["The remaining notes are on the crystal's structure and ground state.", "The crystal's relaxation began in space group C2/c with 22 atoms in the primitive cell, and ended within 0.03 Å of the higher symmetry of space group C2/m.", "The magnetic order is undecided, since the lowest states are too close to rank with confidence."]}, "run_times": {"this_property": ["Our DFT code, r²SCAN+U+rVV10 single point with Bader charges (22 atoms, 75 k-points, spin-polarised): 68 s on 16 vCPUs (AMD EPYC)."]}}